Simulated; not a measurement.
{"formula": "Hf2PdSb3", "space_group": "P-4m2", "property": "plasma frequency and Fermi velocity", "method": {"name": "r²SCAN", "program": "The DFT code and BoltzTraP2 26.3.1", "known_error": "In our tests on 28 metals, its plasma frequencies missed the measured ones by 13% in the median and were mostly too high, most of all in the magnets Fe and FeSn, at 1.7 and 2.6 times the measured."}, "notes": ["BoltzTraP2 interpolated the bands from 980 irreducible k-points. The sums over the Fermi surface are at 300 K, without spin–orbit coupling. The plasma frequency is Drude's, unscreened. All electrons are taken to have one mean free path λ, which isn't calculated. Correlations that make electrons heavier are left out."], "structure": {"cell": {"a": 3.934, "c": 8.568}, "sites": [["Hf", "2g", 0, 0.5, 0.2622], ["Pd", "1a", 0, 0, 0], ["Sb", "1b", 0.5, 0.5, 0], ["Sb", "2g", 0, 0.5, 0.6209]], "relaxed_in": "r²SCAN", "starting_structure": "a calculated one from the Materials Project"}, "values": {"plasma_frequency_eV": 3.96, "rms_fermi_velocity_1e5_m_per_s": 5.39, "resistivity_times_mean_free_path_1e-16_ohm_m2": 19.8, "lowest_plasma_frequency_eV": 1.66, "highest_plasma_frequency_eV": 4.71, "resistivity_times_mean_free_path_along_best_axis_1e-16_ohm_m2": 14.9, "resistivity_times_mean_free_path_along_worst_axis_1e-16_ohm_m2": 58.5}, "ground_state": {"method": "r²SCAN", "program": "dft", "energy_above_hull_meV_per_atom": 91, "magnetic_order": "none"}, "notes_on_the_results": {"notes": ["The plasma frequency is 4.71 eV in the ab plane and 1.66 along c, with a root mean square of 3.96.", "The resistivity times λ is 14.9 × 10⁻¹⁶ Ω m² in the ab plane and 58.5 along c, with a harmonic mean of 19.8."]}, "run_times": {"this_property": ["r²SCAN single point with band energies, 2 runs (6 atoms, 384 k-points): 18 s (bands at 72 k-points) and 26 s (bands at 164 k-points) on 4 vCPUs (AMD EPYC).", "r²SCAN single point with band energies, 5 runs (6 atoms, 384 k-points): from 14 s (bands at 385 k-points) to 26 s (bands at 980 k-points) on 16 vCPUs, summing to 91 s.", "BoltzTraP2, band interpolation and Boltzmann transport, 4 runs (6 atoms, 5 bands): from 4 s (72 irreducible k-points) to 11 s (980 irreducible k-points) on 4 vCPUs (AMD EPYC), summing to 27 s.", "Together these used 29 vCPU-minutes."]}}